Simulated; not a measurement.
{"material": "amorphous Zr₇₀Ti₃₀ oxide", "family": "amorphous high-κ oxides", "design": {"base": "Zr", "second": "Ti", "second_percent": 30, "third": null, "third_percent": 0, "fourth": null, "fourth_percent": 0, "nitrogen": 0}, "nominal_atomic_percent": {"O": 66.67, "Ti": 10.0, "Zr": 23.33}, "method": "One cell of this glass, which learned potentials quenched from the melt and DFT then relaxed. One cell's values scatter about the glass's. Springs kept the hot anions from pairing. So fast a quench leaves more disorder than a real glass has, and the composition may really crystallise or unmix. VASP then calculated the cells in r²SCAN+rVV10 at one k-point, without spin. A cell counts as relaxed if no force is over 0.15 eV/Å. A learned potential proposes how the ions follow a strain or a field, and directions in which it slides are pinned. That can leave one cell's modulus a fifth too high. The moduli are Voigt's averages, an upper bound. Neighbours are counted within 1.32 times the cation's usual distance to its three nearest anions, and their means are over the cations. The mean bond length averages each kind of bond's median. The formation energy is from the elements' crystals and molecules, whose runs had their own cutoff and k-meshes, with no correction. The electrons' responses are plain r²SCAN's. The spectrum is of independent electrons on a finer mesh, with the empty bands raised by HSE06's shift. Tauc's line is fitted where α is 30,000 to 200,000 per cm, and no gap is given where it ends well below the cells' lowest transitions. The index is at 633 nm, from ε∞ in a finite field, with that spectrum's dispersion.", "check_against_measurements": {"summary": "Against measurements on dense films and bulk glasses of oxides and oxynitrides, this method's mean error, and its root-mean-square error in a change, were: density 1% low and 5% (45 cases); Young's modulus 18% low and 21% (29 cases); index 1% high and 3% (34 cases); dielectric constant κ 3% low and 37% (76 cases); Tauc gap 13% low and 23% (31 cases, and 1 with no value). Over amorphous materials of all sorts, they were 1% high and 2% for 50 bond lengths, and 1% high and 13% for 53 coordination numbers. No formation energy or thermal conductivity was compared.", "properties": {"density": {"bar": "met", "least_change_taken_as_resolved": "12%"}, "Young's modulus": {"bar": "missed, with an error in a change of 21% (23% among films), against a bar of 11% and 64% for predicting no change", "least_change_taken_as_resolved": "26%"}, "refractive index": {"bar": "missed, with an error in a change of 4.1% among films, against a bar of 3.5% and 19% for predicting no change", "least_change_taken_as_resolved": "7%"}, "dielectric constant κ": {"bar": "missed, with an error in a change of 37% (45% among films), against a bar of 15% and 90% for predicting no change", "least_change_taken_as_resolved": "57%"}, "Tauc gap": {"bar": "missed, with an error in a change of 23%, against a bar of 9% and 39% for predicting no change", "least_change_taken_as_resolved": "26%"}, "mean bond length": {"bar": "missed, with an error in a change of 2.7% among films, against a bar of 2% and 22% for predicting no change", "least_change_taken_as_resolved": "4%"}, "mean coordination number": {"bar": "missed, with an error in a change of 13% (15% among films), against a bar of 10% and 69% for predicting no change", "least_change_taken_as_resolved": "17%"}}}, "known_limit": "In the comparison with measurements, five of nine films with much La or Zr had a calculated κ of 1.6 to 1.8 times the measured one, though two of LaLuO₃ had a third too little. So a rise in κ that comes from adding either may not be real.", "atoms_in_the_cell": {"O": 66, "Ti": 10, "Zr": 23}, "density_g_per_cm3": 5.06, "youngs_modulus_gpa": 146.099, "mean_coordination": 6.303, "mean_bond_length_angstrom": 2.08, "formation_energy_ev_per_atom": -3.537, "bulk_modulus_gpa": 135.824, "shear_modulus_gpa": 55.31, "failures": [], "structure_from_the_learned_potential": {"cubic_cell_side_angstrom": 10.638, "positions_angstrom": {"O": [[5.367, 7.592, 6.035], [8.176, 5.628, 0.676], [5.54, 6.356, 0.272], [0.148, 9.972, 1.352], [5.847, 4.25, 6.105], [2.838, 5.136, 0.334], [8.598, 2.167, 8.004], [2.702, 10.158, 3.248], [6.189, 1.321, 0.194], [3.14, 9.464, 10.222], [8.439, 8.04, 9.118], [3.17, 7.843, 4.343], [4.16, 2.283, 6.496], [7.734, 9.357, 4.582], [6.303, 3.24, 8.544], [2.027, 1.485, 0.323], [1.082, 4.845, 5.383], [5.236, 10.521, 3.856], [2.907, 0.242, 8.261], [4.952, 9.886, 1.062], [3.495, 4.893, 3.122], [6.121, 7.999, 3.298], [9.253, 0.692, 4.675], [3.847, 2.618, 9.366], [7.756, 3.413, 10.545], [9.761, 4.114, 3.429], [0.283, 10.601, 9.503], [8.88, 10.315, 7.44], [0.363, 4.393, 0.343], [1.782, 2.047, 4.073], [5.436, 0.243, 8.764], [3.015, 7.303, 9.233], [0.687, 10.156, 6.611], [3.822, 7.453, 1.508], [3.411, 0.099, 5.614], [0.827, 6.638, 3.512], [0.147, 2.394, 6.272], [6.22, 0.116, 6.429], [8.575, 8.836, 1.389], [2.824, 8.408, 6.997], [7.764, 2.758, 5.153], [5.976, 5.584, 2.718], [7.747, 5.441, 8.264], [7.458, 3.328, 2.451], [7.81, 8.122, 6.694], [7.943, 10.479, 9.887], [0.696, 2.634, 8.747], [5.279, 3.909, 0.816], [5.358, 8.256, 8.631], [0.256, 9.241, 4.162], [0.043, 5.619, 8.603], [2.383, 4.498, 8.337], [7.216, 0.629, 2.378], [4.16, 1.645, 1.749], [10.461, 2.056, 2.137], [0.267, 7.449, 0.65], [7.626, 5.91, 4.966], [3.545, 5.671, 6.338], [6.501, 8.429, 0.344], [5.444, 2.477, 3.739], [8.917, 7.0, 3.122], [9.386, 1.821, 10.626], [9.42, 4.809, 6.506], [10.131, 7.389, 6.0], [0.544, 8.116, 8.846], [5.064, 5.639, 8.475]], "Ti": [[4.614, 8.17, 10.529], [6.836, 7.647, 5.049], [4.28, 7.064, 7.475], [4.41, 0.637, 7.094], [0.3, 0.969, 0.701], [5.94, 2.398, 1.749], [2.179, 9.135, 8.595], [6.965, 10.191, 0.925], [7.72, 1.858, 9.62], [4.331, 5.412, 1.532]], "Zr": [[1.336, 6.331, 10.012], [0.647, 4.121, 7.261], [7.244, 7.049, 1.711], [10.447, 1.009, 7.767], [4.028, 0.748, 10.327], [9.435, 9.392, 5.698], [9.328, 3.687, 1.263], [4.324, 8.95, 2.93], [9.188, 6.756, 7.746], [2.059, 9.381, 5.198], [4.344, 3.951, 7.634], [10.414, 8.197, 2.518], [2.088, 3.349, 10.102], [6.604, 4.971, 9.889], [6.531, 4.222, 4.118], [9.813, 9.01, 10.2], [10.453, 2.272, 4.213], [7.061, 0.712, 4.497], [2.573, 5.908, 4.5], [3.605, 1.327, 3.76], [6.96, 9.531, 8.121], [7.622, 3.732, 6.973], [9.869, 5.775, 4.588]]}}, "structure_relaxed_by_dft": {"cubic_cell_side_angstrom": 10.604, "positions_angstrom": {"O": [[5.331, 7.612, 6.054], [8.155, 5.599, 0.687], [5.527, 6.337, 0.266], [0.159, 9.934, 1.324], [5.849, 4.22, 6.07], [2.843, 5.111, 0.346], [8.567, 2.171, 7.94], [2.682, 10.14, 3.277], [6.166, 1.318, 0.182], [3.072, 9.441, 10.211], [8.354, 7.992, 9.112], [3.176, 7.812, 4.348], [4.097, 2.282, 6.4], [7.684, 9.342, 4.575], [6.286, 3.227, 8.488], [2.042, 1.5, 0.342], [1.083, 4.805, 5.317], [5.206, 10.482, 3.866], [2.903, 0.245, 8.241], [4.903, 9.851, 1.058], [3.538, 4.816, 3.127], [6.088, 7.962, 3.297], [9.198, 0.696, 4.709], [3.854, 2.587, 9.289], [7.78, 3.389, 10.462], [9.724, 4.15, 3.361], [0.43, 10.47, 9.434], [8.876, 10.249, 7.481], [0.385, 4.372, 0.343], [1.741, 2.049, 4.065], [5.42, 0.219, 8.747], [2.974, 7.284, 9.225], [0.694, 10.13, 6.617], [3.794, 7.415, 1.508], [3.41, 0.066, 5.629], [0.845, 6.652, 3.482], [0.168, 2.365, 6.262], [6.207, 0.156, 6.418], [8.538, 8.845, 1.372], [2.749, 8.372, 7.011], [7.846, 2.817, 5.092], [5.972, 5.567, 2.686], [7.764, 5.429, 8.252], [7.424, 3.313, 2.405], [7.811, 8.093, 6.666], [7.899, 10.429, 9.845], [0.722, 2.632, 8.721], [5.273, 3.879, 0.79], [5.305, 8.219, 8.624], [0.237, 9.25, 4.153], [0.033, 5.524, 8.595], [2.395, 4.509, 8.309], [7.164, 0.629, 2.372], [4.148, 1.642, 1.787], [10.354, 2.018, 2.137], [0.234, 7.424, 0.634], [7.595, 5.898, 4.953], [3.537, 5.649, 6.308], [6.466, 8.403, 0.348], [5.47, 2.445, 3.775], [8.879, 7.022, 3.116], [9.405, 1.741, 10.492], [9.426, 4.833, 6.461], [10.154, 7.388, 5.977], [0.436, 8.004, 8.771], [5.04, 5.617, 8.445]], "Ti": [[4.556, 8.134, 10.497], [6.795, 7.633, 5.054], [4.207, 7.05, 7.473], [4.391, 0.648, 7.072], [0.311, 0.977, 0.707], [5.912, 2.358, 1.747], [2.083, 9.158, 8.599], [6.942, 10.148, 0.919], [7.678, 1.852, 9.547], [4.339, 5.379, 1.519]], "Zr": [[1.304, 6.276, 9.998], [0.679, 4.107, 7.215], [7.221, 7.035, 1.715], [10.421, 1.018, 7.774], [4.007, 0.734, 10.305], [9.393, 9.38, 5.693], [9.299, 3.701, 1.252], [4.296, 8.925, 2.937], [9.234, 6.764, 7.742], [2.027, 9.333, 5.194], [4.35, 3.928, 7.579], [10.387, 8.204, 2.5], [2.123, 3.342, 10.056], [6.59, 4.956, 9.84], [6.535, 4.209, 4.085], [9.759, 8.987, 10.138], [10.366, 2.299, 4.213], [7.019, 0.724, 4.498], [2.582, 5.866, 4.46], [3.589, 1.356, 3.823], [6.929, 9.464, 8.109], [7.639, 3.763, 6.932], [9.841, 5.788, 4.558]]}}, "run_times": ["melt and quench on the learned potential PET-MAD-S 1.6 (with VASP's single points, to correct its pressure), 6 runs (99 to 102 atoms): 5,147 to 8,350 s each on 4 vCPUs (AMD EPYC, Intel Xeon).", "r²SCAN+rVV10 relaxation in VASP, 6 runs (99 to 102 atoms): 471 to 977 s each on 16 vCPUs (AMD EPYC, Intel Xeon).", "r²SCAN response to a field in VASP, 4 runs (99 to 102 atoms): 1,014 to 2,519 s each on 16 vCPUs (AMD EPYC, Intel Xeon).", "r²SCAN+rVV10 force constants in VASP, 4 runs (99 to 102 atoms): 714 to 837 s each on 16 vCPUs (AMD EPYC).", "r²SCAN+rVV10 elastic constants in VASP, 6 runs (99 to 102 atoms): 895 to 1,603 s each on 16 vCPUs (AMD EPYC, Intel Xeon).", "HSE06 levels in VASP, 4 runs (99 to 102 atoms): 207 to 329 s each on 16 vCPUs (AMD EPYC, Intel Xeon).", "r²SCAN optical spectrum in VASP, 4 runs (99 to 102 atoms): 570 to 975 s each on 16 vCPUs (AMD EPYC, Intel Xeon)."]}